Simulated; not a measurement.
{"formula": "K2TeO4", "space_group": "Fddd", "property": "Bader charges", "method": {"name": "r²SCAN, with Bader's analysis of the density", "program": "our DFT code", "known_error": "In our tests on over 100 crystals, our DFT code's and VASP's mean charges of an element differed by 0.01 e in the median, and by about 0.3 e at most, in perchlorates, where our DFT code's match a calculation with all the electrons."}, "notes": ["A Bader charge is not an oxidation state: in a salt it's usually smaller, and in an alloy it also counts how the atoms share the space.", "Our own script averages the atoms' charges, and gives any maximum of the density on a bond between two like atoms of a non-metal or metalloid to those atoms.", "The values leave out spin–orbit coupling.", "The remaining notes are on the crystal's structure and ground state.", "The gap in r²SCAN is typically 20 to 30% too narrow, by our tests."], "caution": "The crystal's structure or ground state is in some doubt; see the notes after the results.", "structure": {"origin_choice": 2, "cell": {"a": 6.933, "b": 11.313, "c": 14.29}, "sites": [["K", "16f", 0.125, 0.4452, 0.125], ["Te", "8a", 0.125, 0.125, 0.125], ["O", "32h", 0.0259, 0.2775, 0.4454]], "relaxed_in": "r²SCAN", "starting_structure": "a calculated one from the Alexandria database"}, "values": {"mean_charges_e": {"K": 0.88, "Te": 3.12, "O": -1.22}, "mean_basin_volumes_Å3": {"K": 20.6, "Te": 13.6, "O": 20.7}}, "ground_state": {"method": "r²SCAN", "program": "our DFT code", "energy_above_hull_meV_per_atom": 35, "magnetic_order": "none"}, "notes_on_the_results": {"notes": ["The remaining notes are on the crystal's structure and ground state.", "The crystal lies 35 meV per atom above another structure of this formula, one from our own calculations in space group C2/c."]}, "run_times": {"this_property": ["Our DFT code, r²SCAN single point with Bader charges (14 atoms, 189 k-points): 24 s on 4 vCPUs (Intel Xeon)."]}}